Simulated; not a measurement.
{"series": "A metal's adatom takes a ligand from the terrace and desorbs (the metal and its face: Mo on Mo(110); the element that it takes: F; the atoms of that element that it already has: 0; the atoms of that element on the cell's terrace: 4)", "what_changes": "its other ligands, which are O atoms", "about": "These values are gathered from the members' own records, and the series may have further members that aren't given here. A pair of members is compared in the methods that have both. The methods disagree on it if two put it in opposite orders, each by more than any stated margin, and it's otherwise too close to tell if one is within that margin. Signs are counted likewise. A percentage is null where the mean size is within the margin. Agreement between methods doesn't show that they're right.", "quantities": [{"quantity": "the barrier to the ligand's uptake, from the lowest earlier minimum, in eV", "methods_and_checks": ["Plane-wave PAW DFT on slabs in the DFT code, with no zero-point terms. A learned potential proposed the structures, r²SCAN+rVV10 converged them, and any other method is a single point on those. This sort of step hasn't been checked against measurements. In a related check of 14 measured bonds of H, O, Cl and I atoms to metals, r²SCAN+rVV10 overbound by a mean 12% (28% in the four with a halogen), where RPBE erred by 5%. RPBE has no dispersion term, so can put a state that dispersion binds, as it does a large adsorbed molecule, far too high. The methods' agreement is therefore also counted without it. Each member's path starts from just one arrangement. So a difference of several tenths of an eV, or as much as a barrier itself, may only reflect the side from which the ligand comes, or a missed path."], "members": [{"member": "1", "note": "Its own record lists a doubt. It counts from a form of the surface 0.12 eV below the prepared one. Its path ends 0.24 eV above the lowest adsorbed product found.", "r²SCAN+rVV10": 0.44, "rev-vdW-DF2": 0.3, "RPBE": 0.19}, {"member": "2", "note": "Its own record lists a doubt. It counts from a form of the surface 0.24 eV below the prepared one. One of its adsorbed product's ligands still sits in a hollow of the terrace.", "r²SCAN+rVV10": 0.77, "rev-vdW-DF2": 0.67, "RPBE": 0.57}], "agreement": {"margin": 0.03, "all methods but RPBE": {"on_each_member's_sign": {"agree": 2, "disagree": 0}, "on_each_pair's_order": {"agree": 1, "disagree": 0}}, "all methods": {"on_each_member's_sign": {"agree": 2, "disagree": 0}, "on_each_pair's_order": {"agree": 1, "disagree": 0}}, "rev-vdW-DF2 against r²SCAN+rVV10": {"on_each_member's_sign": {"agree": 2, "disagree": 0}, "on_each_pair's_order": {"agree": 1, "disagree": 0}, "mean_difference": -0.12, "mean_absolute_difference_as_percent_of_the_mean_size": 19.8, "mean_absolute_difference_in_changes_between_members_as_percent_of_their_mean_size": 12.1}, "RPBE against r²SCAN+rVV10": {"on_each_member's_sign": {"agree": 2, "disagree": 0}, "on_each_pair's_order": {"agree": 1, "disagree": 0}, "mean_difference": -0.225, "mean_absolute_difference_as_percent_of_the_mean_size": 37.2, "mean_absolute_difference_in_changes_between_members_as_percent_of_their_mean_size": 15.2}}}, {"quantity": "the reaction energy of the ligand's uptake, to the lowest adsorbed product found, in eV", "methods_and_checks": ["Plane-wave PAW DFT on slabs in the DFT code, with no zero-point terms. A learned potential proposed the structures, r²SCAN+rVV10 converged them, and any other method is a single point on those. This sort of step hasn't been checked against measurements. In a related check of 14 measured bonds of H, O, Cl and I atoms to metals, r²SCAN+rVV10 overbound by a mean 12% (28% in the four with a halogen), where RPBE erred by 5%. RPBE has no dispersion term, so can put a state that dispersion binds, as it does a large adsorbed molecule, far too high. The methods' agreement is therefore also counted without it."], "members": [{"member": "1", "note": "Its own record lists a doubt. It counts from a form of the surface 0.12 eV below the prepared one.", "r²SCAN+rVV10": -0.41, "rev-vdW-DF2": -0.55, "RPBE": -0.8}, {"member": "2", "note": "Its own record lists a doubt. It counts from a form of the surface 0.24 eV below the prepared one. One of its adsorbed product's ligands still sits in a hollow of the terrace.", "r²SCAN+rVV10": 0.11, "rev-vdW-DF2": 0.0, "RPBE": -0.23}], "agreement": {"margin": 0.03, "all methods but RPBE": {"on_each_member's_sign": {"agree": 1, "disagree": 0, "too_close_to_tell": 1}, "on_each_pair's_order": {"agree": 1, "disagree": 0}}, "all methods": {"on_each_member's_sign": {"agree": 1, "disagree": 1}, "on_each_pair's_order": {"agree": 1, "disagree": 0}}, "rev-vdW-DF2 against r²SCAN+rVV10": {"on_each_member's_sign": {"agree": 1, "disagree": 0, "too_close_to_tell": 1}, "on_each_pair's_order": {"agree": 1, "disagree": 0}, "mean_difference": -0.125, "mean_absolute_difference_as_percent_of_the_mean_size": 48.1, "mean_absolute_difference_in_changes_between_members_as_percent_of_their_mean_size": 5.8}, "RPBE against r²SCAN+rVV10": {"on_each_member's_sign": {"agree": 1, "disagree": 1}, "on_each_pair's_order": {"agree": 1, "disagree": 0}, "mean_difference": -0.365, "mean_absolute_difference_as_percent_of_the_mean_size": 140.4, "mean_absolute_difference_in_changes_between_members_as_percent_of_their_mean_size": 9.6}}}, {"quantity": "the desorption energy of the lowest adsorbed product found, in eV", "methods_and_checks": ["Plane-wave PAW DFT on slabs in the DFT code, with no zero-point terms. A learned potential proposed the structures, r²SCAN+rVV10 converged them, and any other method is a single point on those. This sort of step hasn't been checked against measurements. In a related check of 14 measured bonds of H, O, Cl and I atoms to metals, r²SCAN+rVV10 overbound by a mean 12% (28% in the four with a halogen), where RPBE erred by 5%. RPBE has no dispersion term, so can put a state that dispersion binds, as it does a large adsorbed molecule, far too high. The methods' agreement is therefore also counted without it."], "members": [{"member": "1", "note": "Its own record lists a doubt.", "r²SCAN+rVV10": 5.77, "rev-vdW-DF2": 5.73, "RPBE": 4.49}, {"member": "2", "note": "Its own record lists a doubt. One of its adsorbed product's ligands still sits in a hollow of the terrace.", "r²SCAN+rVV10": 5.82, "rev-vdW-DF2": 5.37, "RPBE": 3.82}], "agreement": {"margin": 0.03, "all methods but RPBE": {"on_each_member's_sign": {"agree": 2, "disagree": 0}, "on_each_pair's_order": {"agree": 0, "disagree": 1}}, "all methods": {"on_each_member's_sign": {"agree": 2, "disagree": 0}, "on_each_pair's_order": {"agree": 0, "disagree": 1}}, "rev-vdW-DF2 against r²SCAN+rVV10": {"on_each_member's_sign": {"agree": 2, "disagree": 0}, "on_each_pair's_order": {"agree": 0, "disagree": 1}, "mean_difference": -0.245, "mean_absolute_difference_as_percent_of_the_mean_size": 4.2, "mean_absolute_difference_in_changes_between_members_as_percent_of_their_mean_size": 820.0}, "RPBE against r²SCAN+rVV10": {"on_each_member's_sign": {"agree": 2, "disagree": 0}, "on_each_pair's_order": {"agree": 0, "disagree": 1}, "mean_difference": -1.64, "mean_absolute_difference_as_percent_of_the_mean_size": 28.3, "mean_absolute_difference_in_changes_between_members_as_percent_of_their_mean_size": 1440.0}}}, {"quantity": "the reaction energy, to the product in the gas, in eV", "methods_and_checks": ["Plane-wave PAW DFT on slabs in the DFT code, with no zero-point terms. A learned potential proposed the structures, r²SCAN+rVV10 converged them, and any other method is a single point on those. This sort of step hasn't been checked against measurements. In a related check of 14 measured bonds of H, O, Cl and I atoms to metals, r²SCAN+rVV10 overbound by a mean 12% (28% in the four with a halogen), where RPBE erred by 5%. RPBE has no dispersion term, so can put a state that dispersion binds, as it does a large adsorbed molecule, far too high. The methods' agreement is therefore also counted without it."], "members": [{"member": "1", "note": "Its own record lists a doubt. It counts from a form of the surface 0.12 eV below the prepared one.", "r²SCAN+rVV10": 5.36, "rev-vdW-DF2": 5.18, "RPBE": 3.69}, {"member": "2", "note": "Its own record lists a doubt. It counts from a form of the surface 0.24 eV below the prepared one. One of its adsorbed product's ligands still sits in a hollow of the terrace.", "r²SCAN+rVV10": 5.92, "rev-vdW-DF2": 5.37, "RPBE": 3.58}], "agreement": {"margin": 0.03, "all methods but RPBE": {"on_each_member's_sign": {"agree": 2, "disagree": 0}, "on_each_pair's_order": {"agree": 1, "disagree": 0}}, "all methods": {"on_each_member's_sign": {"agree": 2, "disagree": 0}, "on_each_pair's_order": {"agree": 0, "disagree": 1}}, "rev-vdW-DF2 against r²SCAN+rVV10": {"on_each_member's_sign": {"agree": 2, "disagree": 0}, "on_each_pair's_order": {"agree": 1, "disagree": 0}, "mean_difference": -0.365, "mean_absolute_difference_as_percent_of_the_mean_size": 6.5, "mean_absolute_difference_in_changes_between_members_as_percent_of_their_mean_size": 66.1}, "RPBE against r²SCAN+rVV10": {"on_each_member's_sign": {"agree": 2, "disagree": 0}, "on_each_pair's_order": {"agree": 0, "disagree": 1}, "mean_difference": -2.0, "mean_absolute_difference_as_percent_of_the_mean_size": 35.5, "mean_absolute_difference_in_changes_between_members_as_percent_of_their_mean_size": 119.6}}}]}